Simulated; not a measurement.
{"molecule": "Ni(EtCp)", "what": "How (ethylcyclopentadienyl)nickel ionises, takes up an electron and breaks into ions, in the gas", "formula": "C7H9Ni", "ligands": {"EtCp": "ethylcyclopentadienyl"}, "about": "Each species is calculated as one molecule in vacuum, in its lowest form found. Molecules are chosen to fill series, and some have never been made.", "series": ["The ions of M(EtCp), in the gas", "The ions of NiX, in the gas", "Ions by the loss of EtCp from M(EtCp), in the gas", "Ions by the loss of X from NiX, in the gas"], "method": {"program": "PySCF 2.15.1, with density fitting. Our own code converges most of its orbitals, by direct minimisation, moves the atoms, and does some of its sums in a faster order.", "structures": "Relaxed in ωB97X-D3(BJ) and def2-TZVP (def2-SVP on C and H past 12 atoms), with core potentials beyond Kr, and with diffuse s and p functions for an anion. Differences of its forces gave the harmonic vibrations. Hirshfeld's charges and spins rest on spherical, spin-restricted Hartree–Fock atoms in their ground configurations, with fractional fillings.", "search": "A neutral's shapes, conformers and spins were searched with the learned potential OrbMol-v2, and then with DFT. Each ion was relaxed in its likely spins, first in def2-SVP, from the neutral's structure, from forms that the potential proposed and, with up to 8 atoms, from stretched and bent ones. It's the lowest form that any start reached, even if its bonds changed. Other isomers weren't searched for, and may lie lower.", "energies": "Differences of single points on those structures, with all electrons and scalar relativity (X2C), in x2c-TZVPPall with diffuse s, p and d functions (on H, x2c-TZVPall with a diffuse s). Each electronic state is the lowest found in ωB97X-D3(BJ), and the other methods start from it. Open shells are unrestricted, and so is a singlet where that was found to lower it. The main method is ωB97M-V, whose VV10 term is added after convergence, and B2GP-PLYP is a double hybrid. Each species has the spin that is lowest in ωB97M-V, unless all three other functionals put another lower. PBE0, and r²SCAN more so, tend to spread a hole or an extra electron too widely, which makes such ions too stable. An anion counts only if it holds its electron, in ωB97M-V and at its own structure, since the energy of one that doesn't depends on the basis.", "CCSD(T)": "On BHandHLYP's determinant of the same state, in x2c-QZVPPall with diffuse s to f functions (on H, x2c-TZVPPall with diffuse s and p). The empty orbitals are cut to the natural ones with fillings over about 10⁻⁴, and MP2 adds the rest. The valence is correlated, with the outer core of groups 1 to 12 and the filled d shell of groups 13 and 14. It isn't extrapolated to a complete basis.", "shared_terms": "Every method's value includes the same spin–orbit shift, from two-component X2C with Boettger's screening, in a split-valence basis, with 30% exact and 70% non-collinear Slater exchange, whose spin part is scaled where a transition metal's spin would otherwise change. In tests that scaling itself lowered a state by up to 0.14 eV (2% of an ionisation energy), and which states had it isn't recorded. The shift can also miss much of a degenerate level's lowering, which matters most in small radicals of heavy metals. Adiabatic values and thresholds are for 0 K, with the same unscaled zero-point energies. Vertical ones have none. An affinity is positive where the anion lies below the neutral.", "neutrals_whose_search_was_refined_in_PBE0-D3(BJ)_in_dft": ["Ni(EtCp)", "EtCp"]}, "checks_against_measurements": ["On 24 measured vertical ionisation energies of transition metals' compounds (d⁰ and d¹⁰ halides and oxides, metallocenes and two carbonyls), ωB97M-V is off by a mean of 0.22 eV (2.3%), which passes the limit of 5% that was set beforehand, as do its trends. Its mean signed error is -0.7%, and its largest is 0.64 eV. Its differences between related molecules are 32% off, and 27 of the 30 that are clearly not zero have the right sign. The other methods' mean errors are PBE0-D3(BJ) 3.5% on 24, r²SCAN-D4 4.2% on 24, B2GP-PLYP-D3(BJ) 4.2% on 24, CCSD(T) 1.6% on 16.", "On 23 measured adiabatic ionisation energies of transition metals' compounds (small oxides, carbonyls, Cp compounds and three monofluorides), ωB97M-V is off by a mean of 0.22 eV (2.9%), which passes the limit of 5% that was set beforehand, as do its trends. Its mean signed error is -1.8%, and its largest is 0.68 eV. Its differences between related molecules are 16% off, and 37 of the 38 that are clearly not zero have the right sign. The other methods' mean errors are PBE0-D3(BJ) 2.4% on 23, r²SCAN-D4 2.7% on 23, B2GP-PLYP-D3(BJ) 7.1% on 23, CCSD(T) 1.7% on 14.", "On 36 measured adiabatic electron affinities of transition metals' compounds (mostly oxides and carbonyls, with only two halides), ωB97M-V is off by a mean of 0.20 eV (9.8%), which passes the limit of 12% that was set beforehand, as do its trends. It had no case like this one, so this counts as unchecked.", "On 14 measured vertical detachment energies (two thirds of them of metal halides' closed-shell anions), ωB97M-V is off by a mean of 0.13 eV (2.7%), but that is too few to judge. It gave no value for 1 more. Its mean signed error is -2.0%, and its largest is 0.22 eV. Its differences between related molecules are 17% off, and 5 of the 5 that are clearly not zero have the right sign. The other methods' mean errors are PBE0-D3(BJ) 11.1% on 14, r²SCAN-D4 15.0% on 14, B2GP-PLYP-D3(BJ) 5.4% on 14, CCSD(T) 1.2% on 14.", "On 16 measured thresholds of dissociative ionisation (of halomethanes, three hydrides and three carbonyls), ωB97M-V is off by a mean of 0.25 eV (2.1%), which passes the limit of 3% that was set beforehand, as do its trends. It had no case like this one, so this counts as unchecked.", "Vertical affinities and the other thresholds have no check of their own."], "check_of_the_search": "120 of these molecules, of up to 25 atoms, were drawn at random and calculated again from other starts, with twice the search. Of 63 main-group ones, 59 kept their ionisation energies and adiabatic affinity within 0.05 eV (about 0.5% of an ionisation energy), and in 1 a value changed by over 0.2 eV or only one search found the ion. Of 57 with a transition metal, 54 kept their ionisation energies and adiabatic affinity within 0.05 eV (about 0.5% of an ionisation energy), and in none a value changed by over 0.2 eV or only one search found the ion.", "check_in_a_second_code": "Psi4 1.11 repeated ωB97M-V's single points for 56 small molecules drawn at random, from its own first guess and with no search for the electronic state. Of 99 adiabatic ionisation energies and affinities, 88 agree within 0.02 eV (about 0.2% of an ionisation energy, or 1% of an affinity), and 9 differ by over 0.1 eV. In 8 of those Psi4's total energies are the higher, as they would be if it stopped in a higher state. The median difference is 0.3 meV. ", "doubts": ["Some of these results are doubtful; see the notes after them."], "ionisation": {"vertical_ionisation_energy": {"eV": {"ωB97M-V": 6.65, "PBE0-D3(BJ)": 6.48, "r²SCAN-D4": 6.32, "B2GP-PLYP-D3(BJ)": 7.13, "CCSD(T)": 6.67}, "agreement": "They agree on its sign, and span 0.81 eV (12% of ωB97M-V's).", "of_which_eV": {"spin–orbit": 0.03}}, "adiabatic_ionisation_energy": {"eV": {"ωB97M-V": 6.67, "PBE0-D3(BJ)": 6.5, "r²SCAN-D4": 6.33, "B2GP-PLYP-D3(BJ)": 7.18, "CCSD(T)": 6.69}, "agreement": "They agree on its sign, and span 0.85 eV (13% of ωB97M-V's).", "of_which_eV": {"zero-point": 0.06, "spin–orbit": 0.03}}, "the_ion's_relaxation_from_the_neutral's_structure_in_ωB97M-V_eV": -0.03, "the_orbital_that_is_emptied_in_ωB97M-V": {"percent_on": {"Ni 3d": 67, "C 2p": 29, "beyond the free atoms' filled and partly filled shells": 4}, "rms_radius_Å": 1.4, "without_that_electron_it_is_a": "triplet"}}, "attachment": {"vertical_electron_affinity": {"eV": {"ωB97M-V": 0.51, "PBE0-D3(BJ)": 0.67, "r²SCAN-D4": 0.89, "B2GP-PLYP-D3(BJ)": 0.64, "CCSD(T)": 0.73}, "agreement": "They agree on its sign, and span 0.38 eV (75% of ωB97M-V's).", "of_which_eV": {"spin–orbit": 0.0}}, "adiabatic_electron_affinity": {"eV": {"ωB97M-V": 0.59, "PBE0-D3(BJ)": 0.73, "r²SCAN-D4": 0.87, "B2GP-PLYP-D3(BJ)": 0.69, "CCSD(T)": 0.7}, "agreement": "They agree on its sign, and span 0.28 eV (47% of ωB97M-V's).", "of_which_eV": {"zero-point": 0.04, "spin–orbit": -0.01}}, "anion's_vertical_detachment_energy": {"eV": {"ωB97M-V": 0.79, "PBE0-D3(BJ)": 0.94, "r²SCAN-D4": 1.14, "B2GP-PLYP-D3(BJ)": 0.91, "CCSD(T)": 0.99}, "agreement": "They agree on its sign, and span 0.35 eV (44% of ωB97M-V's).", "of_which_eV": {"spin–orbit": -0.02}}, "the_ion's_relaxation_from_the_neutral's_structure_in_ωB97M-V_eV": -0.04, "the_extra_electron's_orbital_in_the_relaxed_anion_in_ωB97M-V": {"percent_on": {"Ni 4s": 74, "beyond the free atoms' filled and partly filled shells": 21}, "rms_radius_Å": 2.3, "without_that_electron_it_is_a": "doublet"}}, "breaking": {"a_threshold_is": "The least energy that an electron has to bring, for two parts at rest in their lowest forms. An ion can appear later than that, since no barrier or rate of breaking is calculated, and attachment happens only at the molecule's resonances, which aren't calculated either. A negative threshold means that the step gives out energy. To break a bond into neutrals or an ion pair, an electron usually has to excite the molecule first, which can take several eV more than the energy given. Only the breaks that are listed were calculated, and another, such as one within a ligand or the loss of H2 or HX, may need less.", "breaks": [{"parts": [{"species": "Ni", "name": "nickel atom", "spins": {"Ni": "triplet", "Ni⁺": "doublet", "Ni⁻": "doublet"}, "in_ωB97M-V_eV": {"adiabatic ionisation energy": 7.5, "adiabatic electron affinity": 1.06}}, {"species": "EtCp", "name": "ethylcyclopentadienyl radical", "spins": {"EtCp": "doublet", "EtCp⁺": "triplet", "EtCp⁻": "singlet"}, "in_ωB97M-V_eV": {"adiabatic ionisation energy": 7.92, "adiabatic electron affinity": 1.67}}], "thresholds": [{"bond dissociation energy at 0 K": "Ni(EtCp) → Ni + EtCp", "eV": {"ωB97M-V": 2.81, "PBE0-D3(BJ)": 2.57, "r²SCAN-D4": 2.64, "B2GP-PLYP-D3(BJ)": 2.78, "CCSD(T)": 3.21}, "agreement": "They agree on its sign, and span 0.64 eV (23% of ωB97M-V's).", "of_which_eV": {"zero-point": -0.07, "spin–orbit": 0.01}}, {"dissociative ionisation": "e⁻ + Ni(EtCp) → Ni⁺ + EtCp + 2 e⁻", "eV": {"ωB97M-V": 10.31, "PBE0-D3(BJ)": 10.39, "r²SCAN-D4": 10.92, "B2GP-PLYP-D3(BJ)": 10.43, "CCSD(T)": 10.8}, "agreement": "They agree on its sign, and span 0.61 eV (6% of ωB97M-V's).", "of_which_eV": {"zero-point": -0.07, "spin–orbit": -0.01}, "dissociation_energy_of_Ni(EtCp)⁺_into_these_in_ωB97M-V_eV": 3.64}, {"dissociative ionisation": "e⁻ + Ni(EtCp) → Ni + EtCp⁺ + 2 e⁻", "eV": {"ωB97M-V": 10.73, "PBE0-D3(BJ)": 10.38, "r²SCAN-D4": 10.4, "B2GP-PLYP-D3(BJ)": 10.58, "CCSD(T)": 11.21}, "agreement": "They agree on its sign, and span 0.83 eV (8% of ωB97M-V's).", "of_which_eV": {"zero-point": -0.05, "spin–orbit": 0.01}, "dissociation_energy_of_Ni(EtCp)⁺_into_these_in_ωB97M-V_eV": 4.06}, {"dissociative attachment": "e⁻ + Ni(EtCp) → Ni⁻ + EtCp", "eV": {"ωB97M-V": 1.75, "PBE0-D3(BJ)": 1.56, "r²SCAN-D4": 1.66, "B2GP-PLYP-D3(BJ)": 1.78, "CCSD(T)": 2.03}, "agreement": "They agree on its sign, and span 0.47 eV (27% of ωB97M-V's).", "of_which_eV": {"zero-point": -0.07, "spin–orbit": 0.0}, "dissociation_energy_of_Ni(EtCp)⁻_into_these_in_ωB97M-V_eV": 2.33}, {"dissociative attachment": "e⁻ + Ni(EtCp) → Ni + EtCp⁻", "eV": {"ωB97M-V": 1.14, "PBE0-D3(BJ)": 0.95, "r²SCAN-D4": 1.07, "B2GP-PLYP-D3(BJ)": 1.05, "CCSD(T)": 1.48}, "agreement": "They agree on its sign, and span 0.53 eV (46% of ωB97M-V's).", "of_which_eV": {"zero-point": -0.1, "spin–orbit": 0.01}, "dissociation_energy_of_Ni(EtCp)⁻_into_these_in_ωB97M-V_eV": 1.73}, {"ion pair": "e⁻ + Ni(EtCp) → Ni⁺ + EtCp⁻ + e⁻", "eV": {"ωB97M-V": 8.64, "PBE0-D3(BJ)": 8.78, "r²SCAN-D4": 9.35, "B2GP-PLYP-D3(BJ)": 8.7, "CCSD(T)": 9.07}, "agreement": "They agree on its sign, and span 0.71 eV (8% of ωB97M-V's).", "of_which_eV": {"zero-point": -0.1, "spin–orbit": -0.01}}]}], "notes": ["In ωB97M-V the lowest dissociative ionisation here is e⁻ + Ni(EtCp) → Ni⁺ + EtCp + 2 e⁻, at 10.31 eV. Another is lower in r²SCAN-D4.", "In ωB97M-V the lowest dissociative attachment here is e⁻ + Ni(EtCp) → Ni + EtCp⁻, at 1.14 eV. It's the lowest in the other methods too."]}, "structures": [{"species": "Ni(EtCp)", "spin": "doublet", "⟨S²⟩_in_ωB97M-V": 0.75, "spins_relaxed": ["doublet", "quartet"], "in_ωB97X-D3(BJ)": {"parts": [{"part": "Ni", "count": 1, "Hirshfeld_charge_e": 0.22, "Hirshfeld_spin": 0.9}, {"part": "EtCp", "count": 1, "distances_Å": {"Ni–C": [2.132, 2.14, 2.151, 2.16, 2.164]}, "Hirshfeld_charge_e": -0.22, "Hirshfeld_spin": 0.1}], "zero_point_energy_eV": 3.802, "atoms_Å": "Ni 0.000 0.000 0.000; C 0.388 0.751 -1.992; C 1.180 -0.410 -1.751; C 1.166 -1.687 -2.552; C 0.906 -2.936 -1.706; C 2.041 -0.123 -0.632; C 1.782 1.206 -0.189; C 0.730 1.733 -1.005; H -0.335 0.871 -2.800; H 2.130 -1.799 -3.080; H 0.395 -1.604 -3.335; H 0.911 -3.852 -2.319; H 1.670 -3.053 -0.921; H -0.077 -2.866 -1.207; H 2.801 -0.796 -0.230; H 2.298 1.733 0.613; H 0.311 2.737 -0.933"}}, {"species": "Ni(EtCp)⁺", "spin": "triplet", "⟨S²⟩_in_ωB97M-V": 2.01, "spins_relaxed": ["singlet", "triplet", "quintet"], "electronic_energies_of_other_low_spins_over_this_one_eV": {"singlet": {"ωB97M-V": 0.33, "PBE0-D3(BJ)": 0.34, "r²SCAN-D4": 0.3, "B2GP-PLYP-D3(BJ)": -0.13, "note": "This is a mixture of spins (⟨S²⟩ is 1.01 in ωB97M-V), so the pure singlet's gap may differ much. It's probably about twice as large."}}, "starts_relaxed": {"by the learned potential": 40, "by DFT": 6}, "in_ωB97X-D3(BJ)": {"parts": [{"part": "Ni", "count": 1, "Hirshfeld_charge_e": 0.55, "Hirshfeld_spin": 1.34}, {"part": "EtCp", "count": 1, "distances_Å": {"Ni–C": [2.137, 2.139, 2.15, 2.151, 2.151]}, "Hirshfeld_charge_e": 0.45, "Hirshfeld_spin": 0.66}], "zero_point_energy_eV": 3.857, "atoms_Å": "Ni 0.000 0.000 0.000; C 0.051 0.870 -1.953; C 1.039 -0.168 -1.874; C 1.003 -1.486 -2.595; C 0.395 -2.573 -1.695; C 1.958 0.199 -0.831; C 1.554 1.457 -0.295; C 0.370 1.874 -0.990; H -0.793 0.889 -2.644; H 2.024 -1.769 -2.892; H 0.413 -1.381 -3.517; H 0.313 -3.536 -2.220; H 1.013 -2.743 -0.797; H -0.632 -2.298 -1.383; H 2.826 -0.383 -0.515; H 2.056 2.009 0.502; H -0.185 2.796 -0.813"}}, {"species": "Ni(EtCp)⁻", "spin": "triplet", "⟨S²⟩_in_ωB97M-V": 2.01, "spins_relaxed": ["singlet", "triplet"], "electronic_energies_of_other_low_spins_over_this_one_eV": {"singlet": {"ωB97M-V": 0.07, "PBE0-D3(BJ)": 0.13, "r²SCAN-D4": 0.17, "B2GP-PLYP-D3(BJ)": 0.12, "note": "This is a mixture of spins (⟨S²⟩ is 1.01 in ωB97M-V), so the pure singlet's gap may differ much. It's probably about twice as large."}}, "starts_relaxed": {"by the learned potential": 36, "by DFT": 6}, "in_ωB97X-D3(BJ)": {"parts": [{"part": "Ni", "count": 1, "Hirshfeld_charge_e": -0.35, "Hirshfeld_spin": 1.81}, {"part": "EtCp", "count": 1, "distances_Å": {"Ni–C": [2.196, 2.266, 2.266, 2.438, 2.442]}, "Hirshfeld_charge_e": -0.65, "Hirshfeld_spin": 0.19}], "zero_point_energy_eV": 3.758, "atoms_Å": "Ni 0.000 0.000 0.000; C 0.800 0.859 -1.938; C 1.434 -0.381 -1.619; C 1.370 -1.641 -2.445; C 1.403 -2.932 -1.624; C 2.217 -0.153 -0.444; C 2.105 1.227 -0.084; C 1.236 1.851 -1.006; H 0.138 1.025 -2.791; H 2.207 -1.656 -3.172; H 0.445 -1.616 -3.046; H 1.334 -3.824 -2.272; H 2.337 -3.011 -1.044; H 0.568 -2.945 -0.906; H 2.841 -0.892 0.063; H 2.569 1.699 0.785; H 0.904 2.891 -0.976"}}], "notes_on_the_results": {"doubts": ["ωB97M-V is 0.49 eV from CCSD(T) for e⁻ + Ni(EtCp) → Ni⁺ + EtCp + 2 e⁻ (and over 0.35 eV for 3 more thresholds), so the main value is unsure.", "CCSD(T) is unsure, since its triples move it by 0.61 eV for e⁻ + Ni(EtCp) → Ni⁺ + EtCp + 2 e⁻.", "The methods disagree on the spin of Ni(EtCp)⁺: the singlet is lower in B2GP-PLYP-D3(BJ), by up to 0.13 eV. The relaxed Ni(EtCp)⁺ is taken as the triplet in every method.", "The singlet of Ni(EtCp)⁻ lies too close to its triplet to be sure of its spin.", "In r²SCAN-D4, Ni slid away from the electronic state that it started in.", "The methods disagree on the spin of EtCp⁺: the singlet is lower in ωB97M-V, by up to 0.08 eV. The relaxed EtCp⁺ is taken as the triplet in every method."]}, "run_times": ["ωB97X-D3(BJ) relaxations of a neutral species, with its vibrations, and its single points in four functionals and with spin–orbit coupling, and its ions at that structure, its Hartree–Fock orbitals and its dipole in small fields, in PySCF, 2 runs (16 to 17 atoms): 939 to 2,854 s each on 8 vCPUs (AMD EPYC).", "CCSD(T) in a quadruple-zeta basis, in PySCF, 6 runs (17 atoms): 7,790 to 19,450 s each on 32 vCPUs (AMD EPYC, Intel Xeon).", "search over the ions' shapes, conformers and spins, with the learned potential OrbMol-v2, 2 runs (16 to 17 atoms): 123 to 136 s each on 4 vCPUs (AMD EPYC).", "ωB97X-D3(BJ) relaxations of a cation, with its vibrations, and its single points in four functionals and with spin–orbit coupling, in PySCF, 2 runs (16 to 17 atoms): 622 to 2,034 s each on 8 vCPUs (AMD EPYC).", "ωB97X-D3(BJ) relaxations of an anion, with its vibrations, and its single points in four functionals and with spin–orbit coupling, in PySCF, 2 runs (16 to 17 atoms): 391 to 4,070 s each on 8 vCPUs (Intel Xeon).", "ωB97X-D3(BJ) relaxations of a neutral species, with its vibrations, and its single points in four functionals and with spin–orbit coupling, and its ions at that structure, its Hartree–Fock orbitals and its dipole in small fields, in PySCF (1 atoms): 98 s on 4 vCPUs (AMD EPYC).", "CCSD(T) in a quadruple-zeta basis, in PySCF, 3 runs (1 atoms): 16 to 70 s each on 4 vCPUs (AMD EPYC).", "ωB97X-D3(BJ) relaxations of a cation, with its vibrations, and its single points in four functionals and with spin–orbit coupling, in PySCF (1 atoms): 45 s on 4 vCPUs (AMD EPYC).", "ωB97X-D3(BJ) relaxations of an anion, with its vibrations, and its single points in four functionals and with spin–orbit coupling, in PySCF (1 atoms): 99 s on 4 vCPUs (AMD EPYC).", "CCSD(T) in a quadruple-zeta basis, in PySCF, 6 runs (16 atoms): 254 to 2,076 s each on 16 vCPUs (AMD EPYC, Intel Xeon)."]}